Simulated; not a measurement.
{"step": "CH3OH* → CH3* + OH*", "face": "δ-Ni₂Si(100)", "about": "Part of a network of reactions for the thermal atomic layer deposition of Ni2Si on itself. The slab was cut from the crystal at rev-vdW-DF2's lattice (a = 5.016, b = 3.715, c = 7.040 Å), and is 6.9 Å thick, with its lowest 44% of atoms held and Ni outermost. In rev-vdW-DF2 it had the lowest surface energy, by only 1 to 3%, of 57 endings of 9 low-index faces that aren't polar, each in its smallest cell, at chemical potentials midway between those of the film's equilibria with its two neighbouring solids. In rev-vdW-DF2's tests of this slab with Cl, CO and an adatom, a finer k-mesh than the energies' moved an energy of adsorption by up to 0.007 eV (0.5%), a wider cell (where the site was the same) by 0.009 eV (0.7%), and more held layers by 0.07 eV (5.0%), where the percentages are of those energies' mean size. The film is taken to be this form of the crystal, though it may grow in another, or be amorphous.", "method": "Plane-wave PAW DFT in our DFT code. rev-vdW-DF2 made the structures and vibrations, from starts that learned potentials proposed, and r²SCAN+rVV10, optB88-vdW and RPBE are single points on those structures. optB88-vdW is close kin to rev-vdW-DF2, so their agreement shows little, and RPBE has no dispersion, so it binds large fragments too weakly. A star marks what is adsorbed. Each fragment is alone in its cell on a clean face, where a film that grows is crowded and rough. Energies are electronic, with no zero-point energy unless they say so. The slab is Ni48Si24, with its lowest 32 atoms held, in a cell of 1.05 nm² by 25 Å, with a dipole correction. Its k-mesh is 2×2 shifted for structures and 3×3 for energies, which are extrapolated from a Gaussian smearing of 0.2 eV. Each energy had a search for lower electronic states. rev-vdW-DF2's also tested for a magnet, and the other methods have spin only where it found one. Wavenumbers are with the slab held still, so by the reduced mass the stretch of a bond to one of its atoms is too low, by up to about half where that atom is much the lighter. Reactants and products are each at their lowest found, and apart, from runs that aren't among those timed here. Free molecules and solids were relaxed in rev-vdW-DF2 too, in cells and meshes of their own, and each method has one cutoff for them and the slab. Atoms count as bonded within 1.22 times the sum of their covalent radii plus 0.1 Å, and hollows of different stacking aren't told apart.", "search": "The learned potential PET-MAD began 18 scans and 40 guesses with the bonds half made, and refined the lowest, which it also tried at 24 other places. Another learned potential climbed from 32 copies of the lowest tops. DFT tried 3 of the lowest paths, and a lower one may exist. Moves between sites and conformers are taken to be faster than the step. One calculator jumped between all these structures, which is the likely cause of any warning on its trajectory's energy.", "known_errors": ["Against 15 barriers of small molecules on Ru, Rh, Ir and NiAl, derived from measurements (three are those of functionals that match molecular beams, one of them RPBE), the mean absolute error was 0.41 eV (46% of the mean size) in rev-vdW-DF2, 0.50 (55%) in r²SCAN+rVV10, 0.35 (39%) in optB88-vdW and 0.16 (18%) in RPBE. On average rev-vdW-DF2 put the 7 from the gas 0.56 eV (77%) too low, the 5 splittings on the surface 0.29 eV (31%) too low and the 3 recombinations 0.28 eV (22%) too high. In rev-vdW-DF2, 29 differences between them of over 0.2 eV (0.87 on average) were 58% off, and 86% had the right sign. So rev-vdW-DF2 missed our pass mark (0.2 eV and 25%, with differences under 50% off and 85% right in sign). RPBE met it. Trends between faces are barely tested. No measured case had a halogen, a precursor or a large ligand, or was on Mo or a silicide.", "A random 162 steps were searched again on PET-MAD alone, about three times as hard and from another seed. In rev-vdW-DF2 its top was over 0.1 eV lower (about 14% of a typical barrier) in 24, and that much higher in 11. Only 10 of the lower ones were converged saddles that lead to the products, and those were at most 0.5 eV lower.", "As a test of the program alone, VASP made r²SCAN+rVV10 single points on the same structures for 1099 steps of smaller fragments without spin. Its barriers differed from our DFT code's by a mean 0.004 eV (0.6% of their mean size), and by at most 0.03."], "outcome": "The top is a saddle that was converged on DFT's forces, with a negative curvature along its mode. DFT relaxations from its two sides gave the structures before and after it. Those could stop at 0.05 eV/Å, so either may be a shelf and no true minimum.", "top_above_the_reactants_eV": {"rev-vdW-DF2": 1.36, "r²SCAN+rVV10": 1.39, "optB88-vdW": 1.42, "RPBE": 1.54, "range": "0.18 eV, 13% of their mean size (0.06 eV without RPBE)"}, "top_above_the_free_molecule_eV": {"rev-vdW-DF2": 0.52, "r²SCAN+rVV10": 0.39, "optB88-vdW": 0.56, "RPBE": 1.2, "range": "0.81 eV, 121% of their mean size (0.17 eV without RPBE)", "signs": "agree"}, "reaction_energy_eV": {"rev-vdW-DF2": -0.72, "r²SCAN+rVV10": -0.89, "optB88-vdW": -0.68, "RPBE": -0.48, "range": "0.41 eV, 59% of their mean size (0.21 eV without RPBE)", "signs": "agree"}, "rates": {"about": "By transition-state theory, at kT/h over the highest in free energy of the top and the two sides, with no tunnelling, diffusion or count of equivalent paths. Where two fragments meet, a constant is per site, and is to be multiplied by both coverages. The adsorbate's atoms vibrate harmonically on a rigid slab, with imaginary modes and those under 50 cm⁻¹ raised to that, which understates the entropy of what is loosely bound.", "°C": [200, 300, 400], "forward": {"rev-vdW-DF2_zero_point_change_to_the_top_eV": -0.17, "rev-vdW-DF2_prefactor_over_the_top_at_300_°C_per_s": "7.1e+11", "log10_rate_constant_per_s": {"rev-vdW-DF2": [-0.9, 1.4, 3.0], "r²SCAN+rVV10": [-1.2, 1.1, 2.7], "optB88-vdW": [-1.5, 0.9, 2.5], "RPBE": [-2.8, -0.2, 1.6], "range": [1.9, 1.6, 1.4], "range_without_RPBE": [0.6, 0.5, 0.5]}}, "backward": {"rev-vdW-DF2_zero_point_change_to_the_top_eV": -0.06, "rev-vdW-DF2_prefactor_over_the_top_at_300_°C_per_s": "1.2e+13", "log10_rate_constant_per_s": {"rev-vdW-DF2": [-8.4, -4.6, -2.0], "r²SCAN+rVV10": [-10.6, -6.4, -3.5], "optB88-vdW": [-8.7, -4.8, -2.1], "RPBE": [-7.9, -4.2, -1.6], "range": [2.7, 2.2, 1.9], "range_without_RPBE": [2.2, 1.8, 1.5]}}, "from_the_gas": {"about": "Of an ideal gas that is trapped at every collision, and then either leaves or takes this step, on 15 sites a nm².", "collisions_per_site_and_s_at_10_Pa": [14000.0, 13000.0, 12000.0], "log10_chance_per_collision": {"rev-vdW-DF2": [-8.7, -7.8, -7.1], "r²SCAN+rVV10": [-7.4, -6.7, -6.2], "optB88-vdW": [-9.1, -8.2, -7.4], "RPBE": [-16.0, -13.8, -12.3], "range": [8.6, 7.1, 6.1], "range_without_RPBE": [1.7, 1.5, 1.2]}}}, "in_rev-vdW-DF2": {"apart": {"CH3OH*": "O to 1 Ni", "CH3*": "C to 1 Ni and 1 Si; H to 1 Ni", "OH*": "O to 1 Ni and 1 Si"}, "along_the_path": {"before": {"eV_against_the_top_on_the_structures_mesh": -1.37, "parting_C1–O5_Å": 1.45, "bonded": "O to 1 Ni"}, "top": {"eV_against_the_top_on_the_structures_mesh": 0.0, "parting_C1–O5_Å": 1.91, "bonded": "C to 1 Ni; H to 1 Ni; O to 1 Ni"}, "after": {"eV_against_the_top_on_the_structures_mesh": -1.07, "parting_C1–O5_Å": 3.48, "bonded": "C to 1 Ni; O to 1 Ni"}}, "at_the_top": {"bonds_to_the_slab_Å": {"C1–Ni(s)": [1.96], "H3–Ni(s)": [1.56], "O5–Ni(s)": [1.92]}, "own_bonds_Å": {"C1–H2": 1.09, "C1–H3": 1.28, "C1–H4": 1.09, "O5–H6": 0.98}, "bader_charge_e": -0.33, "bader_charges_e": {"C1": -0.02, "H2": 0.07, "H3": -0.02, "H4": 0.04, "O5": -0.93, "H6": 0.53}, "work_function_eV": {"clean": 4.95, "with_it": 4.54}, "d_band_centre_of_the_bonded_atoms_when_clean_eV": -1.33, "largest_move_of_a_slab_atom_Å": 0.25, "wavenumbers_cm-1": "376i 97 120 195 313 348 385 472 710 931 991 1182 1326 1454 1714 3005 3093 3620", "structure_Å": "C1 0.00 0.00 1.93; H2 -0.75 -0.63 2.41; H3 0.92 -0.83 1.59; H4 0.57 0.58 2.66; O5 -1.29 1.40 1.76; H6 -0.80 2.15 2.16; Ni(s) 0.57 -0.44 0.11; Ni(s) -1.99 2.01 0.07"}}, "notes": ["No barrier was sought between the gas and its adsorbed state."], "run_times": ["a search for a fragment's poses with the learned potential PET-MAD (78 atoms): 344 s on 16 vCPUs (AMD EPYC).", "a search for a step's saddles with the learned potential PET-MAD (78 atoms): 1,362 s on 16 vCPUs (AMD EPYC).", "rev-vdW-DF2 search for a saddle and its ends in our DFT code, with the learned potential PET-MAD choosing the steps, 2 runs (78 atoms): 378 to 772 s each on 16 vCPUs (AMD EPYC).", "rev-vdW-DF2 relaxation of a slab in our DFT code (72 atoms): 23 s on 16 vCPUs (AMD EPYC).", "rev-vdW-DF2 single point on a slab in our DFT code, with a search for lower electronic states, 3 runs (72 to 78 atoms): 17 to 221 s each on 16 vCPUs (AMD EPYC).", "r²SCAN+rVV10 single point on a slab in our DFT code, with a search for lower electronic states, 2 runs (72 to 78 atoms): 100 to 191 s each on 16 vCPUs (AMD EPYC).", "optB88-vdW single point on a slab in our DFT code, with a search for lower electronic states, 2 runs (72 to 78 atoms): 37 to 58 s each on 16 vCPUs (AMD EPYC).", "RPBE single point on a slab in our DFT code, with a search for lower electronic states, 2 runs (72 to 78 atoms): 30 to 42 s each on 16 vCPUs (AMD EPYC).", "searches for saddles and their ends with a learned potential, and not DFT (78 atoms): 31 s on one shared H100.", "rev-vdW-DF2 force constants of an adsorbate by finite differences in our DFT code (78 atoms): 489 s on 16 vCPUs (AMD EPYC)."]}